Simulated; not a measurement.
{"formula": "Mg(HSeO3)2·4H2O", "space_group": "C2/c", "property": "effective masses", "method": {"name": "r²SCAN+rVV10 without spin–orbit coupling or phonons, as the bare bands' conductivity masses, averaged over each edge's carriers at 300 K", "program": "The DFT code and BoltzTraP2 26.3.1"}, "notes": ["A carrier's mass is the harmonic mean over directions.", "The distance to the next band is the least at one k-point, among the states within 0.1 eV of the edge.", "A density-of-states mass gives the effective density of states at 300 K, and can lie under the conductivity mass where a band isn't parabolic.", "Coordinates of k are in the reciprocal axes of the conventional cell.", "The remaining notes are on the crystal's structure and ground state.", "The gap in r²SCAN+rVV10 is typically 20 to 30% too narrow, by our tests."], "caution": "Some of these results are doubtful; see the notes after them.", "values": {"electron_mass_mₑ": 3.8, "electron_masses_by_direction_mₑ": {"at 7° from the normal to the bc plane": 1.8, "along b": 5.1, "at 7° from c": 21}, "electron_density_of_states_mass_mₑ": 6.2, "effective_density_of_conduction_states_at_300_K_per_cm3": 3.8e+20, "conduction_bottom_at": "near k = (0, 0.43, 0)", "distance_to_the_next_conduction_band_eV": 0.04, "hole_mass_mₑ": 37, "hole_masses_by_direction_mₑ": {"along b": 31, "at 10° from c": 36, "at 10° from the normal to the bc plane": 49}, "hole_density_of_states_mass_mₑ": 27, "effective_density_of_valence_states_at_300_K_per_cm3": 3.6e+21, "valence_top_at": "zone-boundary point k = (0.5, 0.5, −0.5)", "distance_to_the_next_valence_band_eV": 0.0}, "structure": {"cell": {"a": 14.54, "b": 7.403, "c": 10.939, "beta": 126.89}, "sites": [["Mg", "4e", 0, 0.0313, 0.25], ["H", "8f", 0.0596, 0.3809, 0.3328], ["H", "8f", 0.0618, 0.3195, 0.8316], ["H", "8f", 0.176, 0.4317, 0.064], ["H", "8f", 0.1792, 0.2291, 0.2272], ["H", "8f", 0.2323, 0.4878, 0.9834], ["Se", "8f", 0.1377, 0.135, 0.6131], ["O", "4e", 0, 0.3031, 0.25], ["O", "4e", 0, 0.7581, 0.25], ["O", "8f", 0.1129, 0.037, 0.1898], ["O", "8f", 0.1398, 0.0339, 0.4782], ["O", "8f", 0.1579, 0.4687, 0.9658], ["O", "8f", 0.2108, 0.3545, 0.2399]], "relaxed_in": "r²SCAN+rVV10", "starting_structure": "a calculated one from the Materials Project"}, "ground_state": {"method": "r²SCAN+rVV10", "program": "dft", "energy_above_hull_meV_per_atom": 0, "magnetic_order": "none"}, "notes_on_the_results": {"notes": ["The valence band comes within 0.02 eV of its top at a point near k = (0, 0.43, 0) too."], "on_the_method": {"known_error": "We have no test on bands as narrow as its electrons' and holes', whose masses depend strongly on the functional, and whose real carriers often hop as small polarons."}}, "run_times": {"this_property": ["r²SCAN+rVV10 single point with band energies, 6 runs (46 atoms, 24 k-points): from 8 s (bands at 1 k-point) to 66 s (bands at 320 k-points) on 16 vCPUs (AMD EPYC), summing to 3.5 min.", "BoltzTraP2, band interpolation and Boltzmann transport (46 atoms, 12 bands, 529 irreducible k-points): 8 s on 4 vCPUs (AMD EPYC).", "Together these used 57 vCPU-minutes."]}}